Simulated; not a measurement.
{"formula": "Ca2Sb2O7", "space_group": "Imma", "property": "surface energy and band edges", "of": {"face": "(0 0 1)", "terminations": ["O, with 2 O at 0.57 Å beneath it as cut", "4 O, with Ca2Sb2 at 0.47 Å beneath it as cut"]}, "method": {"name": "r²SCAN on a slab, with HSE06 for the band edges that are marked so", "program": "dft", "known_error": "We haven't tested such a face's values against measurement."}, "notes": ["The surface stress is rough: in our test on one face of a metal, it went from 0.8 to 1.9 N/m with the mesh and the thickness.", "The cut breaks 10.7 Ca–O (2.24 to 2.80 Å) and 8.0 Sb–O (1.96 Å) bonds per nm², for the two new faces together.", "The slab's two sides differ, so its energy and stress are their means, and any pair of numbers is in the order of the terminations.", "The slab is bare and stoichiometric. A learned potential (PET-OMat) chose its cut and starting positions, from which r²SCAN relaxed it, with its middle held. A reconstruction may have been missed.", "The values leave out spin–orbit coupling.", "The remaining notes are on the crystal's structure and ground state.", "The gap in r²SCAN is typically 20 to 30% too narrow, by our tests."], "caution": "Some of these results are doubtful; see the notes after them.", "structure": {"cell": {"a": 7.314, "b": 10.228, "c": 7.479}, "sites": [["Ca", "4a", 0, 0, 0], ["Ca", "4c", 0.25, 0.25, 0.25], ["Sb", "4b", 0, 0, 0.5], ["Sb", "4d", 0.25, 0.25, 0.75], ["O", "4e", 0, 0.25, 0.8472], ["O", "8h", 0, 0.0938, 0.2713], ["O", "16j", 0.2086, 0.1182, 0.5634]], "relaxed_in": "r²SCAN", "starting_structure": "a calculated one from the Materials Project", "slab": {"atoms": 110, "thickness_A": 18.7, "surface_cell": {"a": 7.31, "b": 10.23, "gamma": 90.0}}}, "values": {"mean_surface_energy_J_per_m2": 1.64, "ionisation_energy_eV": null, "electron_affinity_eV": null, "mean_tensile_surface_stress_averaged_over_directions_N_per_m": 0.1, "outer_atoms_move_out_from_slab_middle_A": [{"O": 0.07}, {"O": -0.04}]}, "ground_state": {"method": "r²SCAN", "program": "dft", "energy_above_hull_meV_per_atom": 0, "magnetic_order": "none"}, "notes_on_the_results": {"notes": ["Once relaxed, the slab seems to have an electric field inside, which tilts its levels from one face to the other. So its levels are unreliable, and aren't given as values.", "Relaxing forms new O–O bonds of 1.52 Å.", "The slab has no gap, because its faces have states of their own or charge passes between them. Moments or a larger reconstruction could open a gap and lower the energy.", "The remaining notes are on the crystal's structure and ground state.", "Only estimates put some other structures of this formula higher, so one may still be lower. They rest partly on a stored DFT result in the DFT code's r²SCAN+rVV10, shifted by a fit to the scale of the DFT code's r²SCAN, and partly on structures that a learned potential relaxed, and DFT didn't."]}, "run_times": {"this_property": ["The learned potential PET-OMat, first guess at the structure, which DFT may not use (22 atoms): 12 s on 4 vCPUs (AMD EPYC).", "The learned potential PET-OMat, screening and relaxations of candidate slabs, 4 runs (at most 128 atoms): from 2.4 min (1 face) to 6.3 min (12 faces) on 16 vCPUs, summing to 15 min.", "r²SCAN single point, 26 runs: from 11 s (44 atoms, 24 k-points) to 10 min (132 atoms, 40 k-points, cell with vacuum) on 16 vCPUs (AMD EPYC), summing to 58 min.", "r²SCAN single point, 4 runs: from 13 s (22 atoms, 36 k-points) to 30 s (44 atoms, 20 k-points) on 4 vCPUs (AMD EPYC), summing to 77 s.", "r²SCAN single point, 3 runs: from 19 s (22 atoms, 108 k-points) to 1.8 min (22 atoms, 704 k-points) on 4 vCPUs, summing to 3.2 min.", "r²SCAN single point (88 atoms, 6 k-points, cell with vacuum): 39 s on 16 vCPUs (AMD EPYC).", "r²SCAN relaxation in a fixed cell (88 atoms, 6 k-points, cell with vacuum, 7 steps): 6 s on one H100 GPU.", "r²SCAN relaxation in a fixed cell, 5 runs (cell with vacuum): from 50 s (66 atoms, 6 k-points, 9 steps) to 3.1 min (132 atoms, 6 k-points, 9 steps) on 16 vCPUs (AMD EPYC), summing to 8.8 min.", "r²SCAN single point with band energies (132 atoms, 6 k-points, bands at 17 k-points, cell with vacuum): 4.2 min on 16 vCPUs (AMD EPYC).", "r²SCAN single point with band energies, 2 runs (22 atoms, bands at 1 k-point): 9 s (3×3×3 k-mesh) and 12 s (45 k-points) on 4 vCPUs (AMD EPYC).", "HSE06 single point with band energies (22 atoms, 45 k-points, bands at 2 k-points): 33 s on 16 vCPUs (AMD EPYC).", "HSE06 single point, 2 runs (cell with vacuum): 85 s (88 atoms, 2 k-points) and 2.9 min (66 atoms, 6 k-points) on 16 vCPUs (AMD EPYC).", "Together these used 25 vCPU-hours and 6 s of an H100.", "These runs were for 8 cuts of its faces together."]}}